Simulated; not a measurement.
{"formula": "Ca2MgZn2", "space_group": "Cmmm", "property": "orbital make-up of the electronic states", "method": {"name": "r²SCAN, with Löwdin's projections of the states", "program": "our DFT code", "known_error": "In our tests on 61 crystals, our DFT code and VASP agreed within 0.05 eV on a centre and 1 point on a share nine times in ten, but another choice of orbitals often changes a share by 10 to 60% of itself, and typically moves a centre by 0.1 eV, or by 0.3 for an early metal's d and 0.7 for a metal's p."}, "notes": ["Our DFT code projects the states on free atoms' orbitals, made orthogonal by Löwdin's method, and our own script averages over energy, so counts and shares are approximate.", "A shell's centre is the mean energy of the middle 80% of its filled states, over all its element's atoms, and its marks are the means around their 10% and 90% points. Its count includes its share of the bonds, so a formally empty shell has one too.", "In our tests against measurement (in arXiv:1505.05245 and arXiv:2007.11150), r²SCAN put the d states of Zn and Cd 1.6 to 3.2 eV too high.", "Energies are from the Fermi level, and states are counted down to −17 eV. A shell may have gaps between its marks, so its centre is a mean and needn't be a level. Weight in a distant band can pull a mark far out, and the centre too.", "Densities of states are of both spins, and are converged to about 5%, except beside narrow peaks and in dips. Those at the Fermi level are averaged over about 0.1 eV, so beside a steep edge they take in its tail.", "The empty d shell of Ca is projected on for the shares, and not for the counts.", "The d shell of Ca is wide enough to take in part of the neighbours' states, so its weight at the Fermi level can be too high."], "caution": "Some of these results are doubtful; see the notes after them.", "values": {"filled_shells": {"Zn 3d": {"electrons_per_atom": 10.0, "centre_eV": -7.4, "lower_mark_eV": -7.7, "upper_mark_eV": -7.1}}, "states_at_the_fermi_level_per_eV_per_atom": 0.6, "mean_states_per_eV_per_atom_in_ranges_from_the_fermi_level": {"−1.5 to 0 eV": 0.5, "−0.3 to 0 eV": 0.62, "0 to 0.3 eV": 0.62, "0 to 1.5 eV": 0.61}, "shares_at_the_fermi_level_percent": {"Ca 3d": 48, "the rest": 52}, "states_at_the_fermi_level_per_eV_per_atom_of_its_element": {"Ca 3d": 0.72, "Zn 3d": 0.005}}, "structure": {"cell": {"a": 4.302, "b": 14.743, "c": 4.016}, "sites": [["Ca", "4i", 0, 0.1318, 0], ["Mg", "2c", 0.5, 0, 0.5], ["Zn", "4j", 0, 0.2987, 0.5]], "relaxed_in": "r²SCAN", "starting_structure": "a calculated one from the Alexandria database"}, "ground_state": {"method": "r²SCAN", "program": "our DFT code", "energy_above_hull_meV_per_atom": 22, "magnetic_order": "none"}, "notes_on_the_results": {"notes": ["Within 1.5 eV of the Fermi level the density of states, per eV and atom and averaged over about 0.1 eV, is highest (0.79) at +0.55 eV. Within 1.5 eV of the Fermi level it is lowest (0.38) at the lower end of that range.", "The rest of the states lies in shells that aren't named, such as most elements' outer s, or in no orbital, as between the atoms. At the Fermi level it is so large that the named shells are a poor description. Most metals' empty p shells aren't projected on, so their neighbours' counts and shares take in part of that weight.", "The remaining notes are on the crystal's structure and ground state.", "Another structure of this formula, one from Alexandria in space group Immm, lies 10 meV per atom below the crystal."]}, "run_times": {"this_property": ["Our DFT code, r²SCAN single point with density of states, 2 runs (5 atoms, 9×9×9 k-mesh, 16×16×16 k-mesh for the density of states): 15 to 17 s each on 16 vCPUs (AMD EPYC).", "Of these, the runs added for the analysis of the shells (methods run: r²SCAN) used 4.5 vCPU-minutes.", "Of these, the runs added for the analysis of the Fermi level (methods run: r²SCAN) used 4.0 vCPU-minutes.", "A calculation may also rest on runs that weren't added for it."]}}